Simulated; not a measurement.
{"formula": "Gd3NbO7", "space_group": "Pc", "property": "band gap and magnetic moments under pressure", "method": {"name": "r²SCAN, from cells of slightly less and more volume with the shape and atoms relaxed, at 0 K", "program": "dft", "known_error": "In our tests of r²SCAN on nine mostly stiff crystals without moments, the gap's dE/d ln V was on average 1.0 eV from the measured one and its dE/dP 7 meV per GPa, though a soft crystal's error per GPa can be many times that, and those tests say nothing of a magnet's slopes."}, "notes": ["The remaining notes are on the crystal's structure and ground state.", "In a wide-gap oxide of Ti, V, Nb, Ta, Mo or W, the gap in r²SCAN is typically 0 to 15% below the measured edge of absorption, by our tests.", "r²SCAN can choose the wrong magnetic order, or give one to a crystal that really has none."], "caution": "Some of these results are doubtful; see the notes after them.", "structure": {"cell": {"a": 8.136, "b": 5.625, "c": 7.661, "beta": 117.95}, "sites": [["Gd", "2a", 0, -0.0044, 0], ["Gd", "2a", 0.216, 0.4768, 0.925], ["Gd", "2a", 0.4596, 0.0336, 0.3705], ["Nb", "2a", 0.6799, 0.4696, 0.7449], ["O", "2a", 0.1255, 0.1167, 0.8066], ["O", "2a", 0.2082, 0.2859, 0.185], ["O", "2a", 0.4048, 0.2482, 0.6321], ["O", "2a", 0.5115, 0.268, 0.1157], ["O", "2a", 0.6728, 0.349, 0.5101], ["O", "2a", 0.7404, 0.185, 0.9055], ["O", "2a", 0.9183, 0.3873, 0.3539]], "relaxed_in": "r²SCAN", "starting_structure": "a calculated one from the Alexandria database"}, "values": {"gap_slope_with_pressure_meV_per_GPa": null, "gap_slope_with_log_volume_eV": null, "least_direct_gap_slope_with_log_volume_eV": null, "log_moment_slope_with_log_volume": 0.01, "hydrostatic_bulk_modulus_GPa": 113}, "ground_state": {"method": "r²SCAN", "program": "dft", "energy_above_hull_meV_per_atom": 116, "band_gap_eV": 3.25, "magnetic_order": "antiferromagnetic", "kind_of_order_is_decided_in_this_method": false}, "notes_on_the_results": {"notes": ["With 2% less and more volume (steps of 0.02 in ln V), and the shape and atoms relaxed, in the same magnetic order, the pressure changes by +2.27 and −2.25 GPa, which is a bulk modulus of 113 GPa. Each 1% of volume changes a by 0.46%, b by 0.02% and c by 0.47%, and the angles too.", "The r²SCAN gap changes by −117 meV when squeezed and by +102 meV when stretched. Those make no single slope. The squeezed side alone gives a dE/d ln V of 5.84 eV and the stretched side 5.09, and neither counts as a result.", "The least direct gap changes by −118 meV when squeezed and by +98 meV when stretched. Those make no single slope. The squeezed side alone gives a dE/d ln V of 5.90 eV and the stretched side 4.90, and neither counts as a result.", "The integral of the spin density's size, which is 1.92 μB per atom, changes by −0.02% when squeezed and by +0.02% when stretched, so d ln m/d ln V is 0.01.", "A small strain leads to a lower energy, so the structure may be unstable, and these results are for it with its symmetry kept.", "The remaining notes are on the crystal's structure and ground state.", "The crystal's relaxation moved far from the starting structure.", "The crystal lies 116 meV per atom above another structure of this formula, one from the Materials Project in space group C222_1.", "The magnetic order is undecided, since the lowest states are too close to rank with confidence.", "The gap depends on the order: in r²SCAN and on the same k-points, another state, with a net moment of 7.0 μB per formula unit, has a gap that is 0.12 eV narrower."]}, "run_times": {"this_property": ["r²SCAN relaxation in a fixed cell, 9 runs (22 atoms, 144 k-points, spin-polarised): from 4.2 min (4 steps) to 11 min (7 steps) on 16 vCPUs (Intel Xeon), summing to 58 min.", "r²SCAN single point with band energies, 3 runs (22 atoms, 144 k-points, spin-polarised): from 1.9 min to 2.9 min (both of those: bands at 86 k-points) on 16 vCPUs (Intel Xeon), summing to 7.5 min.", "Together these used 17 vCPU-hours."]}}